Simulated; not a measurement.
{"formula": "SrNpTiO6", "space_group": "P-31c", "property": "magnetic ordering temperature, exchange couplings and magnons", "method": {"name": "r²SCAN+U (U = 1 eV on Np and 1.4 eV on Ti) fit to collinear orders' energies, with a classical Monte Carlo", "program": "The DFT code and UppASD 6.0.2", "known_error": "Our tests had too few crystals with such spins to give its error."}, "notes": ["These values belong to the calculated collinear order, which may well not be the real one, and another order would have others.", "The couplings are from the energies of collinear orders, with the relaxed crystal held. 10 runs were made, in cells of up to 36 atoms. The k-meshes have 20 to 48 points.", "The Curie–Weiss temperature is much rougher than an ordering temperature, and can have the wrong sign where couplings compete.", "With the same couplings, quantum spins S would have mean-field and Curie–Weiss temperatures (S + 1)/S times as large as these classical ones.", "With a U the couplings and magnons may still be too strong. Classical spins order too low, which can hide that in the temperature.", "The remaining notes are on the crystal's structure and ground state.", "The ground state's moments on neptunium are the spins alone, without the orbital moments that spin–orbit coupling brings. The real moments on neptunium, and their order, may be quite different, or they may vanish.", "With spin–orbit coupling a gap in r²SCAN+U is usually too narrow, so it needn't be nearer the real one than the gap without.", "r²SCAN+U can choose the wrong magnetic order, or give one to a crystal that really has none."], "caution": "Some of these results are doubtful; see the notes after them.", "values": {"curie_temperature_K": null}, "structure": {"cell": {"a": 5.414, "c": 10.494}, "sites": [["Sr", "2b", 0, 0, 0], ["Np", "2c", "1/3", "2/3", 0.25], ["Ti", "2d", "2/3", "1/3", 0.25], ["O", "12i", 0.0121, 0.3796, 0.6476]], "relaxed_in": "r²SCAN+U (U = 1 eV on Np and 1.4 eV on Ti)", "starting_structure": "a calculated one from the Alexandria database"}, "ground_state": {"method": "r²SCAN+U", "program": "dft", "energy_above_hull_meV_per_atom": 42, "magnetic_order": "ferromagnetic", "kind_of_order_is_decided_in_this_method": false}, "notes_on_the_results": {"notes": ["Because of the f moments of Np, none of the figures below is given as a value.", "They are fitted to E = −Σ J e·e over pairs of unit vectors, so a positive J favours parallel spins. There are 3 couplings, out to 8.2 Å, which take in those of longer bonds. The fit misses the energies by 0.00 meV per spin, where those energies span 0.14 meV per spin. The spins are Np 1.0 μB, by the orders' net moments. Spin–orbit coupling is left out, and the functional describes the f moments of Np badly, so what follows may be far from the truth. One of the orders lies 0.07 meV per spin below the calculated order.", "The chief couplings in meV, each with the first atom's number of such neighbours: Np–Np −0.02 (6 at 5.41 Å), +0.01 (6 at 6.11 Å), 0.00 (6 at 8.16 Å).", "All of one atom's couplings add up to: Np −0.06 meV.", "Cooled in UppASD, the model ends in a spiral with a period of about 9.3 Å, 0.07 meV per spin below this order. In that state the Np–Np pairs at 5.41 Å that are parallel in this order have a mean cosine of −0.35, and the Np–Np pairs at 6.11 Å that are parallel in this order have a mean cosine of +0.31.", "In a classical Monte Carlo (UppASD) the cooled state orders at 0.13 K, against 0.31 K in mean field. That state isn't the collinear order that was calculated. The Curie–Weiss temperature is −0.25 K for these classical spins.", "The remaining notes are on the crystal's structure and ground state.", "The magnetic order is undecided, since the lowest states are too close to rank with confidence.", "The gap depends on the order: in r²SCAN+U and on the same k-points, another state, with opposed spins and no net moment, has a gap that is 0.09 eV wider."]}, "run_times": {"this_property": ["r²SCAN+U single point, 2 runs (18 atoms, 48 k-points, spin-polarised): 46 to 65 s each on 4 vCPUs (Intel Xeon).", "r²SCAN+U single point, 8 runs (36 atoms, spin-polarised): from 22 s (24 k-points) to 60 s (20 k-points) on 16 vCPUs, summing to 6.1 min.", "UppASD, classical Heisenberg Monte Carlo temperature scan with the model's ground state (2 spins and 18 couplings per cell, supercells of some thousands of spins): 46 s on 16 vCPUs (AMD EPYC).", "Together these used 1.9 vCPU-hours."]}}